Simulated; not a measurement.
{"material": "amorphous Zn₀.₈Tm₀.₂O₀.₉₄N₀.₁ on GaN", "family": "amorphous insulators on GaN and silicon carbide", "design": {"channel": "GaN", "host": "Zn", "guest": "Tm", "share": 0.2, "nitrogen": 0.1}, "what": "one periodic stack of amorphous Zn₀.₈Tm₀.₂O₀.₉₄N₀.₁ and GaN(0001), with two interfaces", "formula": "Ga120Tm13Zn52H18N127O70", "method": "Quenched from the melt with the learned potential PET-MAD, and partly relaxed in r²SCAN (our DFT code) with the channel's inner planes held. The barriers use this stack's line-up, HSE06 edges for the channel, and dielectric-dependent PBE0 edges for the vibrating glass. The channel is two mirrored halves, whose backs are capped with hydrogen and face each other across a gap.", "check_against_measurements": {"summary": "Barriers for holes were compared with 18 photoemission values from three groups, mostly of simple oxides on GaN. A change of insulator within one group's values was 0.63 eV off, against 1.03 eV for predicting no change, but among the metal oxides alone it was hardly better than predicting no change. Barriers for electrons failed the same check (1.6 eV off, no better than no change), and oxynitrides, the interface's own dipole and the other properties are unchecked.", "properties": {"barrier for holes": {"bar": "missed, with an error in a change of 0.63 eV, where 0.5 was allowed and predicting no change gives 1.03", "least_change_taken_as_resolved": "0.65 eV"}}, "failed": {"barrier for electrons": "an error in a change of 1.63 eV, against a bar of 0.50 and 1.60 for predicting no change"}}, "known_limit": "Against 12 measured cases on GaN and SiC, ten of this method's conduction edges were within about 0.8 eV, as often high as low. MgO's was about 3 eV too low, and that of an oxide of Al and Ti 1.5 eV too high. So a change in the barrier for electrons between insulators was no better than predicting none. Where our DFT code holds a lanthanide's 4f shell in the core, it uses pslibrary's PAW files with an added f projector. That projector was set by agreement with VASP, so a repeat in VASP isn't wholly independent.", "caveats": ["The learned potential treated Tm as Lu. DFT has Tm with its 4f shell in the core, so the edges leave out any 4f levels.", "By our own rule, a cell is partly crystallised if its cations' strongest Bragg peak is over half a perfect crystal's. Glassy ones have 0.15 to 0.4 of it, and some lie between.", "The hybrid's gaps of these glasses can miss those of real films by about 2 eV either way. Silica's is 9.9 eV against a measured 8.9 (Afanas'ev and Stesmans, 2000), and MgO's barriers on GaN are 2.3 eV for holes and 0.1 for electrons, against a measured 1.2 and 2.8 (Supardan and colleagues, 2019)."], "against_photoemission": "This very pair wasn't compared. In the check's ZnO on GaN, the barrier for holes is 0.71 eV below one group's measured value. Nitrogen moves the valence edge, and this design may miss by another amount.", "quench_ps": 14.7, "partly_crystallised": false, "strongest_bragg_peak_of_the_cations": 0.214, "barriers_ev": {"electrons": -0.629, "holes": 0.507}, "r2scan_gap_at_one_k_point_ev": 1.709, "largest_force_left_ev_angstrom": 0.105, "structure_from_learned_potential": {"lattice_angstrom": [[9.567, 5.524, 0.0], [-9.567, 5.524, 0.0], [0.0, 0.0, 48.359]], "sites_fractional": [["Ga", 0.0022, 0.5048, 0.5776], ["Ga", 0.172, 0.8362, 0.579], ["Ga", 0.0041, 1.0, 0.5802], ["Ga", 0.1676, 0.3347, 0.5786], ["Ga", 0.3394, 0.6711, 0.5794], ["Ga", 0.3356, 0.171, 0.5803], ["Ga", 0.4989, 0.4988, 0.5814], ["Ga", 0.6697, 0.8352, 0.5802], ["Ga", 0.5028, 0.0047, 0.582], ["Ga", 0.6652, 0.3322, 0.583], ["Ga", 0.8326, 0.6683, 0.5806], ["Ga", 0.8332, 0.1664, 0.5801], ["N", 0.1715, 0.6699, 0.5662], ["N", 0.3375, 0.0045, 0.5673], ["N", 0.1676, 0.167, 0.5669], ["N", 0.3341, 0.5019, 0.5665], ["N", 0.505, 0.8398, 0.5674], ["N", 0.502, 0.3343, 0.5671], ["N", 0.667, 0.6674, 0.5673], ["N", 0.8378, 0.0015, 0.5673], ["N", 0.6679, 0.1681, 0.5676], ["N", 0.8315, 0.5011, 0.5674], ["N", 0.0016, 0.8326, 0.5673], ["N", 0.9993, 0.3343, 0.5667], ["Ga", 0.1677, 0.6672, 0.526], ["Ga", 0.3347, 0.0012, 0.5267], ["Ga", 0.1671, 0.1664, 0.5263], ["Ga", 0.3341, 0.5005, 0.5264], ["Ga", 0.501, 0.8349, 0.5268], ["Ga", 0.5008, 0.3337, 0.5269], ["Ga", 0.6664, 0.6664, 0.5268], ["Ga", 0.8339, 0.0001, 0.5267], ["Ga", 0.6665, 0.1672, 0.5271], ["Ga", 0.8317, 0.4996, 0.5268], ["Ga", 0.9997, 0.8328, 0.5265], ["Ga", 0.9996, 0.3329, 0.5262], ["N", 0.0, 0.5, 0.5133], ["N", 0.1667, 0.8333, 0.5133], ["N", 0.0, 0.0, 0.5133], ["N", 0.1667, 0.3333, 0.5133], ["N", 0.3333, 0.6667, 0.5133], ["N", 0.3333, 0.1667, 0.5133], ["N", 0.5, 0.5, 0.5133], ["N", 0.6667, 0.8333, 0.5133], ["N", 0.5, 0.0, 0.5133], ["N", 0.6667, 0.3333, 0.5133], ["N", 0.8333, 0.6667, 0.5133], ["N", 0.8333, 0.1667, 0.5133], ["Ga", 0.0, 0.5, 0.4728], ["Ga", 0.1667, 0.8333, 0.4728], ["Ga", 0.0, 0.0, 0.4728], ["Ga", 0.1667, 0.3333, 0.4728], ["Ga", 0.3333, 0.6667, 0.4728], ["Ga", 0.3333, 0.1667, 0.4728], ["Ga", 0.5, 0.5, 0.4728], ["Ga", 0.6667, 0.8333, 0.4728], ["Ga", 0.5, 0.0, 0.4728], ["Ga", 0.6667, 0.3333, 0.4728], ["Ga", 0.8333, 0.6667, 0.4728], ["Ga", 0.8333, 0.1667, 0.4728], ["N", 0.1667, 0.6667, 0.4595], ["N", 0.3333, 1.0, 0.4595], ["N", 0.1667, 0.1667, 0.4595], ["N", 0.3333, 0.5, 0.4595], ["N", 0.5, 0.8333, 0.4595], ["N", 0.5, 0.3333, 0.4595], ["N", 0.6667, 0.6667, 0.4595], ["N", 0.8333, 1.0, 0.4595], ["N", 0.6667, 0.1667, 0.4595], ["N", 0.8333, 0.5, 0.4595], ["N", 0.0, 0.8333, 0.4595], ["N", 1.0, 0.3333, 0.4595], ["Ga", 0.1667, 0.6667, 0.4191], ["Ga", 0.3333, 1.0, 0.4191], ["Ga", 0.1667, 0.1667, 0.4191], ["Ga", 0.3333, 0.5, 0.4191], ["Ga", 0.5, 0.8333, 0.4191], ["Ga", 0.5, 0.3333, 0.4191], ["Ga", 0.6667, 0.6667, 0.4191], ["Ga", 0.8333, 1.0, 0.4191], ["Ga", 0.6667, 0.1667, 0.4191], ["Ga", 0.8333, 0.5, 0.4191], ["Ga", 0.0, 0.8333, 0.4191], ["Ga", 1.0, 0.3333, 0.4191], ["N", 0.0, 0.5, 0.4058], ["N", 0.1667, 0.8333, 0.4058], ["N", 0.0, 0.0, 0.4058], ["N", 0.1667, 0.3333, 0.4058], ["N", 0.3333, 0.6667, 0.4058], ["N", 0.3333, 0.1667, 0.4058], ["N", 0.5, 0.5, 0.4058], ["N", 0.6667, 0.8333, 0.4058], ["N", 0.5, 0.0, 0.4058], ["N", 0.6667, 0.3333, 0.4058], ["N", 0.8333, 0.6667, 0.4058], ["N", 0.8333, 0.1667, 0.4058], ["Ga", 0.0, 0.5, 0.3654], ["Ga", 0.1667, 0.8333, 0.3654], ["Ga", 0.0, 0.0, 0.3654], ["Ga", 0.1667, 0.3333, 0.3654], ["Ga", 0.3333, 0.6667, 0.3654], ["Ga", 0.3333, 0.1667, 0.3654], ["Ga", 0.5, 0.5, 0.3654], ["Ga", 0.6667, 0.8333, 0.3654], ["Ga", 0.5, 0.0, 0.3654], ["Ga", 0.6667, 0.3333, 0.3654], ["Ga", 0.8333, 0.6667, 0.3654], ["Ga", 0.8333, 0.1667, 0.3654], ["N", 0.1667, 0.6667, 0.3521], ["N", 0.3333, 1.0, 0.3521], ["N", 0.1667, 0.1667, 0.3521], ["N", 0.3333, 0.5, 0.3521], ["N", 0.5, 0.8333, 0.3521], ["N", 0.5, 0.3333, 0.3521], ["N", 0.6667, 0.6667, 0.3521], ["N", 0.8333, 1.0, 0.3521], ["N", 0.6667, 0.1667, 0.3521], ["N", 0.8333, 0.5, 0.3521], ["N", 0.0, 0.8333, 0.3521], ["N", 1.0, 0.3333, 0.3521], ["H", 0.3333, 1.0, 0.331], ["H", 0.1667, 0.1667, 0.331], ["H", 0.3333, 0.5, 0.331], ["H", 0.5, 0.8333, 0.331], ["H", 0.6667, 0.6667, 0.331], ["H", 0.6667, 0.1667, 0.331], ["H", 0.8333, 0.5, 0.331], ["H", 0.0, 0.8333, 0.331], ["H", 1.0, 0.3333, 0.331], ["Ga", 0.0001, 0.4964, 0.0026], ["Ga", 0.1639, 0.8262, 0.9994], ["Ga", 0.9971, 0.9966, 0.9995], ["Ga", 0.1652, 0.3336, 0.9999], ["Ga", 0.3371, 0.6696, 0.9999], ["Ga", 0.3301, 0.1624, 0.0005], ["Ga", 0.497, 0.4977, 0.9992], ["Ga", 0.6621, 0.8298, 0.9992], ["Ga", 0.5051, 0.0088, 0.9975], ["Ga", 0.6753, 0.3351, 0.0006], ["Ga", 0.8303, 0.6651, 0.0014], ["Ga", 0.833, 0.1647, 0.9987], ["N", 0.1691, 0.6648, 0.0139], ["N", 0.3328, 0.9968, 0.0123], ["N", 0.1641, 0.165, 0.0125], ["N", 0.3328, 0.4991, 0.0129], ["N", 0.5013, 0.8389, 0.0124], ["N", 0.5014, 0.3316, 0.0122], ["N", 0.6611, 0.6637, 0.0133], ["N", 0.8305, 0.9959, 0.0123], ["N", 0.6699, 0.168, 0.0134], ["N", 0.8346, 0.5012, 0.0144], ["N", 0.9992, 0.8327, 0.0135], ["N", 0.9986, 0.3279, 0.0141], ["Ga", 0.1676, 0.667, 0.0539], ["Ga", 0.3338, 0.9991, 0.053], ["Ga", 0.1661, 0.1664, 0.0534], ["Ga", 0.3333, 0.5, 0.0534], ["Ga", 0.5004, 0.8347, 0.053], ["Ga", 0.5005, 0.3334, 0.0532], ["Ga", 0.6656, 0.6664, 0.0536], ["Ga", 0.8329, 0.9995, 0.0531], ["Ga", 0.6671, 0.1663, 0.0535], ["Ga", 0.8333, 0.5001, 0.0543], ["Ga", 0.0004, 0.8337, 0.0536], ["Ga", 0.9996, 0.3318, 0.0539], ["N", 0.0, 0.5, 0.0669], ["N", 0.1667, 0.8333, 0.0669], ["N", 0.0, 0.0, 0.0669], ["N", 0.1667, 0.3333, 0.0669], ["N", 0.3333, 0.6667, 0.0669], ["N", 0.3333, 0.1667, 0.0669], ["N", 0.5, 0.5, 0.0669], ["N", 0.6667, 0.8333, 0.0669], ["N", 0.5, 0.0, 0.0669], ["N", 0.6667, 0.3333, 0.0669], ["N", 0.8333, 0.6667, 0.0669], ["N", 0.8333, 0.1667, 0.0669], ["Ga", 0.0, 0.5, 0.1074], ["Ga", 0.1667, 0.8333, 0.1074], ["Ga", 0.0, 0.0, 0.1074], ["Ga", 0.1667, 0.3333, 0.1074], ["Ga", 0.3333, 0.6667, 0.1074], ["Ga", 0.3333, 0.1667, 0.1074], ["Ga", 0.5, 0.5, 0.1074], ["Ga", 0.6667, 0.8333, 0.1074], ["Ga", 0.5, 0.0, 0.1074], ["Ga", 0.6667, 0.3333, 0.1074], ["Ga", 0.8333, 0.6667, 0.1074], ["Ga", 0.8333, 0.1667, 0.1074], ["N", 0.1667, 0.6667, 0.1207], ["N", 0.3333, 1.0, 0.1207], ["N", 0.1667, 0.1667, 0.1207], ["N", 0.3333, 0.5, 0.1207], ["N", 0.5, 0.8333, 0.1207], ["N", 0.5, 0.3333, 0.1207], ["N", 0.6667, 0.6667, 0.1207], ["N", 0.8333, 1.0, 0.1207], ["N", 0.6667, 0.1667, 0.1207], ["N", 0.8333, 0.5, 0.1207], ["N", 0.0, 0.8333, 0.1207], ["N", 1.0, 0.3333, 0.1207], ["Ga", 0.1667, 0.6667, 0.1611], ["Ga", 0.3333, 1.0, 0.1611], ["Ga", 0.1667, 0.1667, 0.1611], ["Ga", 0.3333, 0.5, 0.1611], ["Ga", 0.5, 0.8333, 0.1611], ["Ga", 0.5, 0.3333, 0.1611], ["Ga", 0.6667, 0.6667, 0.1611], ["Ga", 0.8333, 1.0, 0.1611], ["Ga", 0.6667, 0.1667, 0.1611], ["Ga", 0.8333, 0.5, 0.1611], ["Ga", 0.0, 0.8333, 0.1611], ["Ga", 1.0, 0.3333, 0.1611], ["N", 0.0, 0.5, 0.1744], ["N", 0.1667, 0.8333, 0.1744], ["N", 0.0, 0.0, 0.1744], ["N", 0.1667, 0.3333, 0.1744], ["N", 0.3333, 0.6667, 0.1744], ["N", 0.3333, 0.1667, 0.1744], ["N", 0.5, 0.5, 0.1744], ["N", 0.6667, 0.8333, 0.1744], ["N", 0.5, 0.0, 0.1744], ["N", 0.6667, 0.3333, 0.1744], ["N", 0.8333, 0.6667, 0.1744], ["N", 0.8333, 0.1667, 0.1744], ["Ga", 0.0, 0.5, 0.2148], ["Ga", 0.1667, 0.8333, 0.2148], ["Ga", 0.0, 0.0, 0.2148], ["Ga", 0.1667, 0.3333, 0.2148], ["Ga", 0.3333, 0.6667, 0.2148], ["Ga", 0.3333, 0.1667, 0.2148], ["Ga", 0.5, 0.5, 0.2148], ["Ga", 0.6667, 0.8333, 0.2148], ["Ga", 0.5, 0.0, 0.2148], ["Ga", 0.6667, 0.3333, 0.2148], ["Ga", 0.8333, 0.6667, 0.2148], ["Ga", 0.8333, 0.1667, 0.2148], ["N", 0.1667, 0.6667, 0.2281], ["N", 0.3333, 1.0, 0.2281], ["N", 0.1667, 0.1667, 0.2281], ["N", 0.3333, 0.5, 0.2281], ["N", 0.5, 0.8333, 0.2281], ["N", 0.5, 0.3333, 0.2281], ["N", 0.6667, 0.6667, 0.2281], ["N", 0.8333, 1.0, 0.2281], ["N", 0.6667, 0.1667, 0.2281], ["N", 0.8333, 0.5, 0.2281], ["N", 0.0, 0.8333, 0.2281], ["N", 1.0, 0.3333, 0.2281], ["H", 0.3333, 1.0, 0.2492], ["H", 0.1667, 0.1667, 0.2492], ["H", 0.3333, 0.5, 0.2492], ["H", 0.5, 0.8333, 0.2492], ["H", 0.6667, 0.6667, 0.2492], ["H", 0.6667, 0.1667, 0.2492], ["H", 0.8333, 0.5, 0.2492], ["H", 0.0, 0.8333, 0.2492], ["H", 1.0, 0.3333, 0.2492], ["Zn", 0.4907, 0.5, 0.8175], ["Tm", 0.2299, 0.8592, 0.699], ["O", 0.2441, 0.2117, 0.7244], ["O", 0.6806, 0.8413, 0.6188], ["Zn", 0.3694, 0.1513, 0.8125], ["O", 0.5067, 0.9298, 0.8359], ["Zn", 0.0802, 0.9027, 0.8471], ["Zn", 0.1719, 0.5283, 0.9498], ["Zn", 0.4639, 0.4913, 0.6924], ["O", 0.2538, 0.0247, 0.6717], ["O", 0.9831, 0.9749, 0.8674], ["O", 0.6825, 0.157, 0.7552], ["O", 0.329, 0.1729, 0.6194], ["O", 0.352, 0.6844, 0.6178], ["Zn", 0.9029, 0.7344, 0.6909], ["Zn", 0.4608, 0.7231, 0.7449], ["Tm", 0.357, 0.381, 0.7537], ["O", 0.9911, 0.9927, 0.9599], ["O", 0.5344, 0.0361, 0.9594], ["Tm", 0.1714, 0.9835, 0.9385], ["Zn", 0.1411, 0.7652, 0.8927], ["O", 0.7052, 0.7114, 0.9081], ["O", 0.4184, 0.034, 0.7857], ["O", 0.5514, 0.669, 0.6705], ["Zn", 0.6235, 0.3595, 0.7043], ["Zn", 0.4995, 0.8599, 0.9467], ["Zn", 0.3194, 0.8749, 0.8164], ["Zn", 0.5423, 0.6347, 0.936], ["Zn", 0.2512, 0.1186, 0.8824], ["O", 0.9262, 0.0967, 0.7379], ["O", 0.6479, 0.2533, 0.8224], ["Zn", 0.3551, 0.168, 0.6994], ["Tm", 0.685, 0.1801, 0.6503], ["O", 0.2732, 0.7329, 0.7371], ["Zn", 0.4385, 0.7367, 0.8426], ["Zn", 0.6082, 0.6032, 0.8758], ["O", 0.0529, 0.7271, 0.6677], ["O", 0.2199, 0.2452, 0.862], ["O", 0.1578, 0.3442, 0.961], ["N", 0.3798, 0.5487, 0.7206], ["Zn", 0.5116, 0.1779, 0.7521], ["O", 0.4714, 0.3402, 0.6774], ["O", 0.1572, 0.3287, 0.6172], ["Tm", 0.9246, 0.2704, 0.76], ["O", 0.6477, 0.8094, 0.9601], ["O", 0.2801, 0.7342, 0.8682], ["Zn", 0.3675, 0.6544, 0.6884], ["O", 0.6174, 0.1924, 0.6912], ["O", 0.6012, 0.8841, 0.7225], ["O", 0.1313, 0.5895, 0.9129], ["Zn", 0.9661, 0.8133, 0.7538], ["Zn", 0.83, 0.4981, 0.6313], ["Zn", 0.3353, 0.013, 0.6367], ["Tm", 0.4511, 0.9618, 0.8795], ["O", 0.3298, 0.1662, 0.9616], ["Zn", 0.9984, 0.1725, 0.9429], ["Zn", 0.0459, 0.6311, 0.7886], ["O", 0.3768, 0.5068, 0.9094], ["Zn", 0.1152, 0.6146, 0.8441], ["Tm", 0.6696, 0.4059, 0.7903], ["O", 0.0097, 0.3979, 0.7181], ["Zn", 0.1931, 0.5244, 0.7335], ["N", 0.6652, 0.329, 0.6224], ["Tm", 0.0456, 0.0625, 0.708], ["O", 0.4446, 0.5856, 0.7787], ["O", 0.6343, 0.8776, 0.7809], ["O", 0.6858, 0.34, 0.9615], ["O", 0.0521, 0.171, 0.6689], ["Zn", 0.295, 0.3429, 0.9359], ["O", 0.0043, 0.7974, 0.915], ["Zn", 0.2662, 0.5599, 0.7907], ["O", 0.8352, 0.6742, 0.6207], ["Zn", 0.3309, 0.4991, 0.6338], ["O", 0.0158, 0.9923, 0.6194], ["N", 0.5661, 0.3759, 0.7462], ["O", 0.8393, 0.1642, 0.6189], ["O", 0.2109, 0.504, 0.6636], ["Zn", 0.6441, 0.6606, 0.6349], ["O", 0.9968, 0.4875, 0.9652], ["O", 0.6584, 0.467, 0.8641], ["O", 0.7746, 0.7554, 0.7505], ["O", 0.6905, 0.5906, 0.8039], ["Tm", 0.944, 0.6092, 0.9406], ["O", 0.6719, 0.9845, 0.6644], ["O", 0.4789, 0.4701, 0.9599], ["Zn", 0.8796, 0.8287, 0.8915], ["N", 0.2155, 0.6747, 0.8095], ["Zn", 0.5116, 0.315, 0.9546], ["O", 0.8648, 0.8829, 0.6796], ["Zn", 0.512, 0.8512, 0.6393], ["O", 0.8359, 0.1612, 0.9608], ["Zn", 0.0629, 0.3413, 0.6836], ["Zn", 0.6732, 0.8419, 0.6899], ["Tm", 0.6338, 0.0554, 0.7985], ["Tm", 0.7259, 0.218, 0.9321], ["Zn", 0.8217, 0.8205, 0.9479], ["Zn", 0.8963, 0.4557, 0.6979], ["Zn", 0.0389, 0.1613, 0.8829], ["Zn", 0.7104, 0.5694, 0.7367], ["Zn", 0.9993, 0.3443, 0.6308], ["Zn", 0.6338, 0.2839, 0.862], ["O", 0.8131, 0.6577, 0.9637], ["O", 0.2808, 0.9794, 0.8987], ["Zn", 0.8497, 0.5374, 0.8731], ["O", 0.1839, 0.8396, 0.6175], ["N", 0.7928, 0.5464, 0.703], ["O", 0.0103, 0.7126, 0.8594], ["O", 0.954, 0.4363, 0.855], ["Zn", 0.9875, 0.4087, 0.8953], ["O", 0.6071, 0.1641, 0.8918], ["O", 0.3506, 0.8021, 0.6713], ["Zn", 0.5943, 0.0533, 0.7169], ["O", 0.9398, 0.2232, 0.906], ["Zn", 0.758, 0.9404, 0.7491], ["O", 0.856, 0.1845, 0.8006], ["O", 0.2745, 0.002, 0.8375], ["O", 0.8386, 0.4423, 0.9098], ["O", 0.3534, 0.6729, 0.9615], ["O", 0.4245, 0.3244, 0.7973], ["Zn", 0.3285, 0.6543, 0.9014], ["Zn", 0.5077, 0.3449, 0.6362], ["Zn", 0.6567, 0.7208, 0.7863], ["N", 0.4668, 0.5865, 0.8495], ["O", 0.8876, 0.452, 0.7852], ["Zn", 0.0171, 0.8263, 0.6359], ["Zn", 0.2816, 0.8884, 0.7592], ["O", 0.1664, 0.1641, 0.9167], ["O", 0.4869, 0.8398, 0.9073], ["O", 0.0076, 0.516, 0.6163], ["O", 0.14, 0.808, 0.962], ["Zn", 0.8727, 0.3347, 0.8218], ["Tm", 0.8542, 0.0039, 0.6441], ["Zn", 0.1715, 0.174, 0.6373], ["N", 0.4893, 0.4951, 0.6201], ["Zn", 0.3337, 0.4302, 0.8704], ["O", 0.0985, 0.8172, 0.7773], ["O", 0.5012, 0.0122, 0.6214], ["O", 0.0552, 0.8752, 0.7181], ["Tm", 0.1788, 0.6674, 0.6427], ["O", 0.1588, 0.3997, 0.7669], ["O", 0.898, 0.35, 0.6643], ["O", 0.3846, 0.0268, 0.7263]]}, "structure_after_r2scan": {"lattice_angstrom": [[9.567, 5.524, 0.0], [-9.567, 5.524, 0.0], [0.0, 0.0, 48.359]], "sites_fractional": [["Ga", 0.0014, 0.5048, 0.5776], ["Ga", 0.1711, 0.8362, 0.5792], ["Ga", 0.0035, 0.9999, 0.5802], ["Ga", 0.1668, 0.3347, 0.5788], ["Ga", 0.3387, 0.6714, 0.5796], ["Ga", 0.3346, 0.1714, 0.5805], ["Ga", 0.4977, 0.4987, 0.5816], ["Ga", 0.6687, 0.8349, 0.5802], ["Ga", 0.5016, 0.0048, 0.582], ["Ga", 0.6642, 0.3331, 0.583], ["Ga", 0.8316, 0.6681, 0.5808], ["Ga", 0.8322, 0.1665, 0.5802], ["N", 0.171, 0.6702, 0.5662], ["N", 0.3365, 0.0047, 0.5674], ["N", 0.1668, 0.1672, 0.5669], ["N", 0.3331, 0.5021, 0.5666], ["N", 0.5043, 0.8401, 0.5674], ["N", 0.5008, 0.3343, 0.567], ["N", 0.6664, 0.6674, 0.5673], ["N", 0.8371, 0.0017, 0.5674], ["N", 0.6671, 0.1684, 0.5677], ["N", 0.8313, 0.5016, 0.5673], ["N", 0.0008, 0.8325, 0.5673], ["N", 0.9987, 0.3344, 0.5668], ["Ga", 0.1678, 0.6674, 0.5261], ["Ga", 0.3347, 0.0013, 0.5268], ["Ga", 0.167, 0.1665, 0.5265], ["Ga", 0.334, 0.5005, 0.5265], ["Ga", 0.5009, 0.835, 0.5268], ["Ga", 0.5006, 0.3337, 0.527], ["Ga", 0.6664, 0.6663, 0.5269], ["Ga", 0.8339, 0.0002, 0.5268], ["Ga", 0.6663, 0.1671, 0.5272], ["Ga", 0.8317, 0.4998, 0.5268], ["Ga", 0.9996, 0.8328, 0.5267], ["Ga", 0.9996, 0.333, 0.5263], ["N", 0.0, 0.5, 0.5133], ["N", 0.1667, 0.8333, 0.5133], ["N", 0.0, 0.0, 0.5133], ["N", 0.1667, 0.3333, 0.5133], ["N", 0.3333, 0.6667, 0.5133], ["N", 0.3333, 0.1667, 0.5133], ["N", 0.5, 0.5, 0.5133], ["N", 0.6667, 0.8333, 0.5133], ["N", 0.5, 0.0, 0.5133], ["N", 0.6667, 0.3333, 0.5133], ["N", 0.8333, 0.6667, 0.5133], ["N", 0.8333, 0.1667, 0.5133], ["Ga", 0.0, 0.5, 0.4728], ["Ga", 0.1667, 0.8333, 0.4728], ["Ga", 0.0, 0.0, 0.4728], ["Ga", 0.1667, 0.3333, 0.4728], ["Ga", 0.3333, 0.6667, 0.4728], ["Ga", 0.3333, 0.1667, 0.4728], ["Ga", 0.5, 0.5, 0.4728], ["Ga", 0.6667, 0.8333, 0.4728], ["Ga", 0.5, 0.0, 0.4728], ["Ga", 0.6667, 0.3333, 0.4728], ["Ga", 0.8333, 0.6667, 0.4728], ["Ga", 0.8333, 0.1667, 0.4728], ["N", 0.1667, 0.6667, 0.4595], ["N", 0.3333, 1.0, 0.4595], ["N", 0.1667, 0.1667, 0.4595], ["N", 0.3333, 0.5, 0.4595], ["N", 0.5, 0.8333, 0.4595], ["N", 0.5, 0.3333, 0.4595], ["N", 0.6667, 0.6667, 0.4595], ["N", 0.8333, 1.0, 0.4595], ["N", 0.6667, 0.1667, 0.4595], ["N", 0.8333, 0.5, 0.4595], ["N", 0.0, 0.8333, 0.4595], ["N", 1.0, 0.3333, 0.4595], ["Ga", 0.1667, 0.6667, 0.4191], ["Ga", 0.3333, 1.0, 0.4191], ["Ga", 0.1667, 0.1667, 0.4191], ["Ga", 0.3333, 0.5, 0.4191], ["Ga", 0.5, 0.8333, 0.4191], ["Ga", 0.5, 0.3333, 0.4191], ["Ga", 0.6667, 0.6667, 0.4191], ["Ga", 0.8333, 1.0, 0.4191], ["Ga", 0.6667, 0.1667, 0.4191], ["Ga", 0.8333, 0.5, 0.4191], ["Ga", 0.0, 0.8333, 0.4191], ["Ga", 1.0, 0.3333, 0.4191], ["N", 0.0, 0.5, 0.4058], ["N", 0.1667, 0.8333, 0.4058], ["N", 0.0, 0.0, 0.4058], ["N", 0.1667, 0.3333, 0.4058], ["N", 0.3333, 0.6667, 0.4058], ["N", 0.3333, 0.1667, 0.4058], ["N", 0.5, 0.5, 0.4058], ["N", 0.6667, 0.8333, 0.4058], ["N", 0.5, 0.0, 0.4058], ["N", 0.6667, 0.3333, 0.4058], ["N", 0.8333, 0.6667, 0.4058], ["N", 0.8333, 0.1667, 0.4058], ["Ga", 0.0, 0.5, 0.3654], ["Ga", 0.1667, 0.8333, 0.3654], ["Ga", 0.0, 0.0, 0.3654], ["Ga", 0.1667, 0.3333, 0.3654], ["Ga", 0.3333, 0.6667, 0.3654], ["Ga", 0.3333, 0.1667, 0.3654], ["Ga", 0.5, 0.5, 0.3654], ["Ga", 0.6667, 0.8333, 0.3654], ["Ga", 0.5, 0.0, 0.3654], ["Ga", 0.6667, 0.3333, 0.3654], ["Ga", 0.8333, 0.6667, 0.3654], ["Ga", 0.8333, 0.1667, 0.3654], ["N", 0.1667, 0.6667, 0.3521], ["N", 0.3333, 1.0, 0.3521], ["N", 0.1667, 0.1667, 0.3521], ["N", 0.3333, 0.5, 0.3521], ["N", 0.5, 0.8333, 0.3521], ["N", 0.5, 0.3333, 0.3521], ["N", 0.6667, 0.6667, 0.3521], ["N", 0.8333, 1.0, 0.3521], ["N", 0.6667, 0.1667, 0.3521], ["N", 0.8333, 0.5, 0.3521], ["N", 0.0, 0.8333, 0.3521], ["N", 1.0, 0.3333, 0.3521], ["H", 0.3333, 1.0, 0.331], ["H", 0.1667, 0.1667, 0.331], ["H", 0.3333, 0.5, 0.331], ["H", 0.5, 0.8333, 0.331], ["H", 0.6667, 0.6667, 0.331], ["H", 0.6667, 0.1667, 0.331], ["H", 0.8333, 0.5, 0.331], ["H", 0.0, 0.8333, 0.331], ["H", 1.0, 0.3333, 0.331], ["Ga", 0.9994, 0.4958, 0.0027], ["Ga", 0.1627, 0.8255, 0.9992], ["Ga", 0.9964, 0.9957, 0.9994], ["Ga", 0.1639, 0.3325, 0.9998], ["Ga", 0.3355, 0.6681, 0.9999], ["Ga", 0.3294, 0.1621, 0.0], ["Ga", 0.4959, 0.4972, 0.9992], ["Ga", 0.6609, 0.8291, 0.9992], ["Ga", 0.5042, 0.0079, 0.9974], ["Ga", 0.6745, 0.3344, 0.0006], ["Ga", 0.8294, 0.6644, 0.0016], ["Ga", 0.8323, 0.1639, 0.9989], ["N", 0.1684, 0.6645, 0.0139], ["N", 0.3321, 0.9967, 0.0121], ["N", 0.1635, 0.1643, 0.0124], ["N", 0.3317, 0.4981, 0.013], ["N", 0.5001, 0.8379, 0.0124], ["N", 0.5006, 0.331, 0.0121], ["N", 0.6602, 0.663, 0.0133], ["N", 0.8299, 0.995, 0.0124], ["N", 0.669, 0.1671, 0.0134], ["N", 0.8339, 0.5007, 0.0145], ["N", 0.9987, 0.8323, 0.0134], ["N", 0.9979, 0.3273, 0.0141], ["Ga", 0.1675, 0.6671, 0.0538], ["Ga", 0.3336, 0.9991, 0.0529], ["Ga", 0.1659, 0.1663, 0.0533], ["Ga", 0.3331, 0.4999, 0.0534], ["Ga", 0.5002, 0.8346, 0.053], ["Ga", 0.5003, 0.3333, 0.0532], ["Ga", 0.6654, 0.6663, 0.0536], ["Ga", 0.8329, 0.9994, 0.0531], ["Ga", 0.6669, 0.1662, 0.0535], ["Ga", 0.8332, 0.5001, 0.0543], ["Ga", 0.0004, 0.8338, 0.0536], ["Ga", 0.9995, 0.3318, 0.0539], ["N", 0.0, 0.5, 0.0669], ["N", 0.1667, 0.8333, 0.0669], ["N", 0.0, 0.0, 0.0669], ["N", 0.1667, 0.3333, 0.0669], ["N", 0.3333, 0.6667, 0.0669], ["N", 0.3333, 0.1667, 0.0669], ["N", 0.5, 0.5, 0.0669], ["N", 0.6667, 0.8333, 0.0669], ["N", 0.5, 0.0, 0.0669], ["N", 0.6667, 0.3333, 0.0669], ["N", 0.8333, 0.6667, 0.0669], ["N", 0.8333, 0.1667, 0.0669], ["Ga", 0.0, 0.5, 0.1074], ["Ga", 0.1667, 0.8333, 0.1074], ["Ga", 0.0, 0.0, 0.1074], ["Ga", 0.1667, 0.3333, 0.1074], ["Ga", 0.3333, 0.6667, 0.1074], ["Ga", 0.3333, 0.1667, 0.1074], ["Ga", 0.5, 0.5, 0.1074], ["Ga", 0.6667, 0.8333, 0.1074], ["Ga", 0.5, 0.0, 0.1074], ["Ga", 0.6667, 0.3333, 0.1074], ["Ga", 0.8333, 0.6667, 0.1074], ["Ga", 0.8333, 0.1667, 0.1074], ["N", 0.1667, 0.6667, 0.1207], ["N", 0.3333, 1.0, 0.1207], ["N", 0.1667, 0.1667, 0.1207], ["N", 0.3333, 0.5, 0.1207], ["N", 0.5, 0.8333, 0.1207], ["N", 0.5, 0.3333, 0.1207], ["N", 0.6667, 0.6667, 0.1207], ["N", 0.8333, 1.0, 0.1207], ["N", 0.6667, 0.1667, 0.1207], ["N", 0.8333, 0.5, 0.1207], ["N", 0.0, 0.8333, 0.1207], ["N", 1.0, 0.3333, 0.1207], ["Ga", 0.1667, 0.6667, 0.1611], ["Ga", 0.3333, 1.0, 0.1611], ["Ga", 0.1667, 0.1667, 0.1611], ["Ga", 0.3333, 0.5, 0.1611], ["Ga", 0.5, 0.8333, 0.1611], ["Ga", 0.5, 0.3333, 0.1611], ["Ga", 0.6667, 0.6667, 0.1611], ["Ga", 0.8333, 1.0, 0.1611], ["Ga", 0.6667, 0.1667, 0.1611], ["Ga", 0.8333, 0.5, 0.1611], ["Ga", 0.0, 0.8333, 0.1611], ["Ga", 1.0, 0.3333, 0.1611], ["N", 0.0, 0.5, 0.1744], ["N", 0.1667, 0.8333, 0.1744], ["N", 0.0, 0.0, 0.1744], ["N", 0.1667, 0.3333, 0.1744], ["N", 0.3333, 0.6667, 0.1744], ["N", 0.3333, 0.1667, 0.1744], ["N", 0.5, 0.5, 0.1744], ["N", 0.6667, 0.8333, 0.1744], ["N", 0.5, 0.0, 0.1744], ["N", 0.6667, 0.3333, 0.1744], ["N", 0.8333, 0.6667, 0.1744], ["N", 0.8333, 0.1667, 0.1744], ["Ga", 0.0, 0.5, 0.2148], ["Ga", 0.1667, 0.8333, 0.2148], ["Ga", 0.0, 0.0, 0.2148], ["Ga", 0.1667, 0.3333, 0.2148], ["Ga", 0.3333, 0.6667, 0.2148], ["Ga", 0.3333, 0.1667, 0.2148], ["Ga", 0.5, 0.5, 0.2148], ["Ga", 0.6667, 0.8333, 0.2148], ["Ga", 0.5, 0.0, 0.2148], ["Ga", 0.6667, 0.3333, 0.2148], ["Ga", 0.8333, 0.6667, 0.2148], ["Ga", 0.8333, 0.1667, 0.2148], ["N", 0.1667, 0.6667, 0.2281], ["N", 0.3333, 1.0, 0.2281], ["N", 0.1667, 0.1667, 0.2281], ["N", 0.3333, 0.5, 0.2281], ["N", 0.5, 0.8333, 0.2281], ["N", 0.5, 0.3333, 0.2281], ["N", 0.6667, 0.6667, 0.2281], ["N", 0.8333, 1.0, 0.2281], ["N", 0.6667, 0.1667, 0.2281], ["N", 0.8333, 0.5, 0.2281], ["N", 0.0, 0.8333, 0.2281], ["N", 1.0, 0.3333, 0.2281], ["H", 0.3333, 1.0, 0.2492], ["H", 0.1667, 0.1667, 0.2492], ["H", 0.3333, 0.5, 0.2492], ["H", 0.5, 0.8333, 0.2492], ["H", 0.6667, 0.6667, 0.2492], ["H", 0.6667, 0.1667, 0.2492], ["H", 0.8333, 0.5, 0.2492], ["H", 0.0, 0.8333, 0.2492], ["H", 1.0, 0.3333, 0.2492], ["Zn", 0.4776, 0.4934, 0.8174], ["Tm", 0.2251, 0.8591, 0.6992], ["O", 0.2378, 0.2114, 0.7241], ["O", 0.679, 0.8408, 0.6186], ["Zn", 0.3403, 0.14, 0.8117], ["O", 0.4927, 0.9202, 0.8353], ["Zn", 0.0533, 0.8887, 0.8461], ["Zn", 0.1688, 0.5232, 0.9494], ["Zn", 0.4624, 0.4953, 0.6935], ["O", 0.2499, 0.0248, 0.6714], ["O", 0.9624, 0.9636, 0.8674], ["O", 0.6718, 0.1552, 0.7557], ["O", 0.3271, 0.1734, 0.6194], ["O", 0.3497, 0.6846, 0.6179], ["Zn", 0.8969, 0.7341, 0.6909], ["Zn", 0.4574, 0.7337, 0.7456], ["Tm", 0.3487, 0.3777, 0.7543], ["O", 0.9894, 0.9902, 0.9596], ["O", 0.5322, 0.0334, 0.9593], ["Tm", 0.1705, 0.9811, 0.9375], ["Zn", 0.1335, 0.7623, 0.8914], ["O", 0.694, 0.698, 0.9084], ["O", 0.4064, 0.0299, 0.7862], ["O", 0.5492, 0.6693, 0.6706], ["Zn", 0.6183, 0.3613, 0.705], ["Zn", 0.4935, 0.8558, 0.9467], ["Zn", 0.3058, 0.8724, 0.8166], ["Zn", 0.5331, 0.6311, 0.9358], ["Zn", 0.2457, 0.1074, 0.8794], ["O", 0.9175, 0.0939, 0.7384], ["O", 0.6464, 0.2464, 0.8229], ["Zn", 0.3499, 0.1701, 0.6988], ["Tm", 0.6821, 0.1813, 0.6505], ["O", 0.2663, 0.7343, 0.7371], ["Zn", 0.4067, 0.7167, 0.8397], ["Zn", 0.5942, 0.5944, 0.8756], ["O", 0.0489, 0.7268, 0.6678], ["O", 0.2082, 0.2333, 0.8605], ["O", 0.1543, 0.3393, 0.961], ["N", 0.3799, 0.5554, 0.722], ["Zn", 0.5021, 0.178, 0.752], ["O", 0.467, 0.3432, 0.6777], ["O", 0.1564, 0.3288, 0.6174], ["Tm", 0.915, 0.2689, 0.76], ["O", 0.6439, 0.8068, 0.9603], ["O", 0.2686, 0.7277, 0.8685], ["Zn", 0.3664, 0.6582, 0.6894], ["O", 0.6157, 0.1963, 0.6913], ["O", 0.5972, 0.8886, 0.7213], ["O", 0.1238, 0.5826, 0.913], ["Zn", 0.9604, 0.8109, 0.7541], ["Zn", 0.8303, 0.4979, 0.6318], ["Zn", 0.3324, 0.0134, 0.6366], ["Tm", 0.4492, 0.9499, 0.8796], ["O", 0.3283, 0.1664, 0.9611], ["Zn", 0.994, 0.1676, 0.9429], ["Zn", 0.0406, 0.6259, 0.7885], ["O", 0.3661, 0.4964, 0.9092], ["Zn", 0.1022, 0.606, 0.8441], ["Tm", 0.6625, 0.4009, 0.7914], ["O", 0.0054, 0.3977, 0.7181], ["Zn", 0.1897, 0.5246, 0.7335], ["N", 0.6639, 0.3308, 0.6222], ["Tm", 0.0375, 0.0605, 0.7082], ["O", 0.4334, 0.571, 0.7812], ["O", 0.6051, 0.8622, 0.7777], ["O", 0.6848, 0.3382, 0.9616], ["O", 0.0472, 0.1711, 0.6689], ["Zn", 0.2887, 0.3341, 0.9357], ["O", 0.0011, 0.7942, 0.9145], ["Zn", 0.256, 0.5519, 0.7909], ["O", 0.8339, 0.6736, 0.6208], ["Zn", 0.3303, 0.5, 0.6344], ["O", 0.0144, 0.9922, 0.6194], ["N", 0.5606, 0.3767, 0.7466], ["O", 0.8378, 0.1648, 0.619], ["O", 0.2109, 0.5051, 0.6642], ["Zn", 0.6419, 0.6605, 0.6351], ["O", 0.9958, 0.4869, 0.9654], ["O", 0.6455, 0.4551, 0.8654], ["O", 0.7689, 0.757, 0.7515], ["O", 0.6809, 0.5861, 0.8044], ["Tm", 0.9414, 0.6062, 0.9402], ["O", 0.6702, 0.9861, 0.6638], ["O", 0.4756, 0.4685, 0.96], ["Zn", 0.8676, 0.8185, 0.8922], ["N", 0.2119, 0.6705, 0.8105], ["Zn", 0.5123, 0.3173, 0.9545], ["O", 0.8619, 0.8841, 0.6797], ["Zn", 0.5091, 0.8509, 0.6393], ["O", 0.8338, 0.159, 0.9612], ["Zn", 0.0601, 0.3427, 0.6836], ["Zn", 0.6692, 0.8435, 0.6896], ["Tm", 0.6198, 0.0479, 0.7982], ["Tm", 0.7234, 0.2148, 0.932], ["Zn", 0.8167, 0.8181, 0.9482], ["Zn", 0.894, 0.4582, 0.6978], ["Zn", 0.0319, 0.1513, 0.8835], ["Zn", 0.7067, 0.5697, 0.7377], ["Zn", 0.9983, 0.3439, 0.6309], ["Zn", 0.626, 0.2742, 0.8623], ["O", 0.8133, 0.6578, 0.9639], ["O", 0.2785, 0.9743, 0.8975], ["Zn", 0.8383, 0.5274, 0.8737], ["O", 0.1816, 0.839, 0.6176], ["N", 0.7903, 0.548, 0.704], ["O", 0.9958, 0.7019, 0.8589], ["O", 0.9453, 0.4268, 0.8552], ["Zn", 0.9825, 0.4023, 0.8952], ["O", 0.6032, 0.1542, 0.8919], ["O", 0.3469, 0.8027, 0.6715], ["Zn", 0.5891, 0.0566, 0.7172], ["O", 0.934, 0.2166, 0.9064], ["Zn", 0.7489, 0.9363, 0.7487], ["O", 0.8441, 0.1715, 0.7999], ["O", 0.2467, 0.9921, 0.8364], ["O", 0.8324, 0.4344, 0.9101], ["O", 0.35, 0.6688, 0.9616], ["O", 0.4156, 0.3157, 0.7974], ["Zn", 0.3184, 0.6435, 0.9005], ["Zn", 0.5068, 0.3464, 0.6367], ["Zn", 0.642, 0.7124, 0.7859], ["N", 0.4521, 0.5784, 0.8497], ["O", 0.8826, 0.4454, 0.7857], ["Zn", 0.0152, 0.8261, 0.636], ["Zn", 0.2742, 0.8886, 0.7593], ["O", 0.1636, 0.1578, 0.9155], ["O", 0.4813, 0.8256, 0.9077], ["O", 0.0069, 0.5155, 0.6162], ["O", 0.1383, 0.807, 0.9619], ["Zn", 0.8638, 0.321, 0.8222], ["Tm", 0.8527, 0.0039, 0.644], ["Zn", 0.1702, 0.1744, 0.6377], ["N", 0.4874, 0.4953, 0.6201], ["Zn", 0.3206, 0.418, 0.8701], ["O", 0.091, 0.8122, 0.778], ["O", 0.4983, 0.012, 0.6213], ["O", 0.0508, 0.8751, 0.7186], ["Tm", 0.1761, 0.6665, 0.6429], ["O", 0.1484, 0.395, 0.7667], ["O", 0.8961, 0.3545, 0.664], ["O", 0.3788, 0.0275, 0.7263]]}, "definitions": "The barrier for holes is the channel's valence edge less the insulator's, and that for electrons is the insulator's conduction edge less the channel's. By our own rule, the glass's valence edge passes over one filled level for every 20 anions, which in oxides usually puts it 0.2 to 0.7 eV under the highest, and with nitrogen can put it further. Its conduction edge passes over up to as many empty levels that are spread over fewer than ten atoms.", "run_times": ["r²SCAN and HSE06 on the channel's crystal in our DFT code (4 atoms): 11 s on 16 vCPUs (Intel Xeon).", "melt, quench and vibrations of the glass with PET-MAD, 6 runs (133 atoms): 1,304 to 1,911 s each on 4 vCPUs (Intel Xeon).", "r²SCAN relaxation of the glass in our DFT code, 6 runs (133 atoms): 238 to 992 s each on 16 vCPUs (AMD EPYC, Intel Xeon).", "levels of the glass in our DFT code, once with HSE06 and twice with dielectric-dependent PBE0, 6 runs (133 atoms): 801 to 1,155 s each on 16 vCPUs (Intel Xeon).", "melt and quench of the insulator on the channel with PET-MAD, 10 runs (310 atoms): 680 to 1,289 s each on 16 vCPUs (AMD EPYC, Intel Xeon).", "r²SCAN relaxation of the stack in our DFT code, 10 runs (400 atoms): 416 to 862 s each on 16 vCPUs (AMD EPYC, Intel Xeon)."]}